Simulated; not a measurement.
{"formula": "VAu4", "space_group": "I4/m", "property": "magnetic ground state among collinear orders", "method": {"name": "r²SCAN", "program": "dft", "known_error": "On metals of V to Ni other than oxides and halides in our tests, it told rightly whether a magnet has a net moment or is an antiferromagnet in 82 of 96, made strong magnets' net moments 14% too large on average, and gave moments to 13 of 22 that have no magnetic order. Its competing phases and elements may have used one too. Put on one zero, their energies agreed within 0.13 meV per atom in nine of ten, but about one magnetic run in fifty ended in another state."}, "notes": ["The moments are spins alone, and a site's is that within a sphere whose radius is about 0.4 of its atom's shortest bond.", "The values with spin–orbit coupling rest on a further run, with no atom moved and the spins started along c. All the others leave it out.", "r²SCAN can give a metal moments that are too large, or that the real one lacks, and can choose the wrong order."], "caution": "Some of these results are doubtful; see the notes after them.", "structure": {"cell": {"a": 6.523, "c": 3.997}, "sites": [["V", "2a", 0, 0, 0], ["Au", "8h", 0.2052, 0.3968, 0]], "relaxed_in": "r²SCAN", "starting_structure": "a calculated one from the Materials Project"}, "values": {"magnetic_order": "antiferromagnetic", "kind_of_order_is_decided_in_this_method": true, "net_moment_μB_per_formula_unit": 0.0, "site_moments_μB": {"V": [2.34, -2.34]}, "with_spin_orbit": {"sizes_of_spin_moments_μB": {"V": 2.31}}, "without_it_on_the_same_k_points": {"sizes_of_spin_moments_μB": {"V": 2.34}}, "list_of_orders": [{"order": "the ground state's order (spins opposed in none of the V–V pairs at 4.01 Å, half at 5.01 Å and all at 6.50 Å)", "energy_meV_per_magnetic_atom": -96}, {"order": "spins opposed in all of the V–V pairs at 4.01 Å, half at 5.01 Å and half at 6.50 Å", "energy_meV_per_magnetic_atom": -95}, {"order": "spins opposed in none of the V–V pairs at 4.01 Å, all at 5.01 Å and none at 6.50 Å", "energy_meV_per_magnetic_atom": -89}, {"order": "spins opposed in all of the V–V pairs at 4.01 Å, half at 5.01 Å and all at 6.50 Å", "energy_meV_per_magnetic_atom": -73}, {"order": "parallel spins", "energy_meV_per_magnetic_atom": 0}]}, "measured": ["The measured magnetic order is ferromagnetic, from the magnetisation, on a single crystal, at low temperature (quoted by He et al., arXiv:2210.14069, 2022).", "A real order can be non-collinear, or repeat over a longer distance than any of the few arrangements that are calculated.", "Measured: saturation moment per atom 0.2013 μB (pulsed-field magnetization).", "Measured: saturation moment per atom 0.184 μB (Ni4Mo type)."], "ground_state": {"method": "r²SCAN", "program": "dft", "energy_above_hull_meV_per_atom": 17}, "notes_on_the_results": {"notes": ["By their coarse meshes of k-points, the list's energies can be several meV off.", "Spins are parallel out to 4.00 Å, and opposed in half of the V–V pairs at 5.03 Å and in all at 6.52 Å. The spins form alternating (110) layers, 4.6 Å apart.", "This is the lowest state found from seven collinear starts. The list's distances and energies, per V, are from rougher runs with fewer k-points, on the structure to which parallel spins first relaxed. With the two compared states relaxed and with the full k-points, this state lies 83 meV per V below parallel spins. The list leaves out further states, from −47 up.", "Parallel spins gain 17.6 meV per V by a distortion that changes the crystal's symmetry, to which an opposed order led, and the comparison allows for that.", "In its magnetic order, a distortion strains the crystal by up to 0.4% and shifts atoms by up to 0.02 Å, which is averaged out in the structure that is given."]}}